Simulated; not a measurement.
{"formula": "CoNb3S6", "space_group": "P6_322", "property": "pair of antisites", "of": {"defect": "Co and Nb on each other's sites", "charge": 0}, "method": {"name": "r²SCAN supercell, relaxed in a fixed cell", "program": "dft", "known_error": "It wasn't checked against measurement; in our tests larger cells changed it by up to 0.52 eV, and may change it by more where the two atoms aren't neighbours or leave their sites."}, "notes": ["Two nearby atoms of unlike elements, from among Co and Nb, were exchanged in an antiferromagnetic supercell of 80 atoms that repeats every 11.6 Å, and all atoms were relaxed in the fixed cell.", "An element's sites are numbered in the order in which the structure lists them.", "The remaining notes are on the crystal's structure and ground state.", "Without a U, r²SCAN can turn an insulating sulfide or selenide with moments into a metal, as r²SCAN did GaV₄S₈ in our tests, though most such metals had no gap in HSE06 either.", "r²SCAN can give a metal moments that are too large, or that the real one lacks, and can choose the wrong order."], "caution": "The crystal's structure or ground state is in some doubt; see the notes after the results.", "values": {"energy_to_exchange_two_nearby_atoms_eV": 2.11}, "structure": {"cell": {"a": 5.802, "c": 11.982}, "sites": [["Co", "2c", "1/3", "2/3", 0.25], ["Nb", "2a", 0, 0, 0], ["Nb", "4f", "1/3", "2/3", 0.5019], ["S", "12i", 0.0015, 0.3336, 0.3701]], "relaxed_in": "r²SCAN", "starting_structure": "a calculated one from the Materials Project"}, "ground_state": {"method": "r²SCAN", "program": "dft", "energy_above_hull_meV_per_atom": 0, "magnetic_order": "antiferromagnetic"}, "notes_on_the_results": {"notes": ["The cheapest pair is Co–Nb1 (4.49 Å), whose exchange takes 2.11 eV.", "The mean distance to the atoms that were nearest to each site goes from 2.41 to 2.45 Å with Nb on Co's site (6 S) and from 2.48 to 2.46 Å with Co on Nb1's site (6 S).", "The exchanged atoms' moments: Nb +0.7 μB, against +0.0 on its own site; Co +2.1 μB, against −2.1 on its own site. Each is counted in a sphere whose size follows the atom's shortest bond, so part of a change can come from that. It has a net moment of 5.61 μB.", "A learned potential (PET-OMat) gave DFT its first guesses, and found no other low minimum by pushing the atoms around this pair, leaving aside any in which it goes back. Also relaxed: Co–Nb1 (4.50 Å), 0.02 eV higher; Co–Nb2 (3.02 Å), 0.10 eV higher.", "The remaining notes are on the crystal's structure and ground state.", "In its magnetic order, a distortion shifts atoms by up to 0.01 Å, which is averaged out in the structure that is given."]}, "run_times": {"this_property": ["The learned potential PET-OMat, relaxations of a supercell with an antisite pair (80 atoms, 3 defect positions): 36 s on 16 vCPUs (AMD EPYC).", "r²SCAN relaxation in a fixed cell, 6 runs (80 atoms, 16 k-points, spin-polarised): from 2.8 min (4 steps) to 4.3 min (6 steps) on 16 vCPUs (AMD EPYC), summing to 23 min.", "r²SCAN single point, 8 runs (spin-polarised): from 36 s (40 atoms, 32 k-points) to 3.3 min (80 atoms, 16 k-points) on 16 vCPUs (AMD EPYC), summing to 16 min.", "r²SCAN single point, 3 runs (80 atoms, 5×5×5 k-mesh, spin-polarised): 5.9 to 9.9 min each on 32 vCPUs (AMD EPYC), summing to 24 min.", "Together these used 23 vCPU-hours.", "Its runs, timed or not, include those on the perfect crystal."]}}